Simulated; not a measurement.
{"formula": "InP", "space_group": "F-43m", "property": "point defect", "of": {"defect": "Ge on In's site"}, "method": {"name": "DD-RSH-CAM supercell at one k-point, with the atoms relaxed from where r²SCAN+rVV10 left them after a search in PBEsol, and corrected for its size, with r²SCAN+rVV10's changes of energy in a larger supercell of 128 atoms", "program": "VASP 6.6.1, with our DFT code for the band gap and the permittivities, and pydefect 0.10.1 for the correction", "known_error": "Seventeen donors' levels were 0.19 eV from measured ones on average, but the six deeper than 0.1 eV were 0.4 off and the worst 1.7; those tests had no larger supercell and no relaxation in the hybrid. This method failed a later check on impurities of many sorts, though it would have passed without the cases in Ge. It missed 6 of 24 measured levels, and we allowed at most a fifth. With each missed one put at a band edge, it was off by 19% of the gap on average, and a guess of mid-gap by 28%. That leaves out 82 more, which it hadn't settled or hadn't been run for. Of the 17 in hosts other than Ge it missed 3, and was off by 14%, against that guess's 25%."}, "notes": ["Charges from +1 to −1 were calculated, in a supercell of 54 atoms whose images lie 12.5 Å apart. There, at one mean-value k-point, away from Γ, VASP relaxed eleven defect structures with PBEsol, and then, with r²SCAN+rVV10, the best at each charge that the defect held. A relaxation stops, often at its first step in the second functional, once it is predicted to gain under 4 meV more in the first or 8 meV in the second, and that gain is counted. One that runs out of steps may have up to 50 meV left. The size correction (after Kumagai and Oba) uses a static permittivity of 12.5.", "Only the nearest neighbours are listed, so longer bonds may be left out.", "A shallow level's depth isn't the hybrid's own, since the model takes its mass and permittivity from the study in r²SCAN."], "caution": "The crystal's structure or ground state is in some doubt; see the notes after the results.", "values": {"host_band_gap_eV": 1.46, "stable_charges": [1, 0], "transition_levels": [{"charges": "+1/0", "above_valence_band_eV": 1.46, "below_conduction_band_eV": 0.0, "kind": "shallow donor"}]}, "structure": {"cell": {"a": 5.886}, "sites": [["In", "4a", 0, 0, 0], ["P", "4c", 0.25, 0.25, 0.25]], "relaxed_in": "r²SCAN+rVV10", "starting_structure": "a measured one from the Crystallography Open Database"}, "ground_state": {"method": "r²SCAN+rVV10", "program": "our DFT code", "energy_above_hull_meV_per_atom": 0, "magnetic_order": "none"}, "notes_on_the_results": {"notes": ["VASP then relaxed the perfect cell and four of the defect's structures in DD-RSH-CAM, on the same lattice but without dispersion forces. The perfect cell's atoms hardly moved. The valence-band top is the perfect cell's highest level, moved by r²SCAN's step from its k-point to the true top, and the gap of 1.5 eV is DD-RSH-CAM's by our DFT code. DD-RSH-CAM's share of exact exchange falls from 100% at short range to 10% at long range, which is the inverse of the crystal's electronic permittivity, and is half way between at 0.4 Å.", "With r²SCAN+rVV10, VASP also relaxed the states that are stable or nearly so in a larger supercell, of 128 atoms whose images lie 16.6 Å apart, and corrected them likewise. That changed their energies by −0.06 eV at +1 and +0.02 eV at 0. In the larger cell the electron gains nothing by trapping itself. DD-RSH-CAM wasn't run in that cell, and its energies at those charges are given the same changes.", "As the Fermi level rises through the gap, the defect's charge goes from +1 to 0. (+1/0) is shallow: no deeper state of its electron was found, and a hydrogen-like model with a calculated band mass of 0.097 free-electron masses binds it by under 0.01 eV. No negative state was found to be stable in the gap (though the crossing (+1/−1) lies only 0.43 eV inside the conduction band).", "Counting from the valence-band top, the study from r²SCAN+rVV10's energies, in HSE06's gap of 1.4 eV, has (+1/0) shallow, under 0.01 eV from the conduction-band bottom by a hydrogen-like model.", "At a charge of +1, it has 4 P at 2.39 Å, where In had 4 P at 2.55 Å.", "The defect's own relaxation in DD-RSH-CAM gained 0.00 eV at +1, 0.01 eV at 0 and 0.00 eV at −1.", "The functionals r²SCAN+rVV10, HSE06 and DD-RSH-CAM agree that this defect can turn positive (a donor level), and that it is stable at a charge of +1 and 0. A level counts here however deep it is, and needn't dope the crystal. The one level that can be compared is (+1/0): r²SCAN+rVV10, HSE06 and DD-RSH-CAM make it shallow by the same hydrogen-like model, and differ by 1% of the gap. These results aren't independent: each hybrid starts from r²SCAN+rVV10's structures and spins and tries no other charge, and r²SCAN+rVV10 takes HSE06's band edges.", "Across a series of dopants on In's site in this crystal, r²SCAN+rVV10, HSE06 and DD-RSH-CAM mostly agree on the trend of the levels that all three give as values. Among 12 dopants, 31 pairs of those levels have the same charges and lie at least 5% of the gap apart in some functional, and all three put 28 of these pairs in the same order. That leaves out any level that one of them doesn't settle, on which they may agree less. On whether a dopant can turn positive, negative, both or neither anywhere in the gap, they agree for 19 of the 21 whose stable charges all three give.", "The remaining notes are on the crystal's structure and ground state.", "At its size, the gap in r²SCAN+rVV10 is typically 20 to 40% too narrow, by our tests, and can be under half the real one."]}, "run_times": {"this_property": ["Our DFT code, r²SCAN DFPT permittivity and Born charges with their ground state (2 atoms, 432 k-points, 2,000-point k-mesh for the density and further k-points of its own for the field's response): 9 s on 4 vCPUs (Intel Xeon).", "Our DFT code, RPA@r²SCAN dielectric matrix at one q-point with its ground state (2 atoms, 2×2×2 k-mesh, 458 empty bands, 150 eV screening cutoff): 2 s on 4 vCPUs (AMD EPYC).", "Our DFT code, DD-RSH-CAM single point (2 atoms, 7×7×7 k-mesh): 8 s on 16 vCPUs (AMD EPYC).", "Our DFT code, DD-RSH-CAM's screened stand-in single point with band energies (2 atoms, 7×7×7 k-mesh, bands at 2 k-points): 17 s on 16 vCPUs (AMD EPYC).", "Our DFT code, r²SCAN single point, 2 runs (2 atoms): 2 s (6×6×6 k-mesh) and 3 s (9×9×9 k-mesh) on 4 vCPUs (Intel Xeon).", "Our DFT code, r²SCAN single point with band energies, 3 runs (2 atoms): from 4 s (7×7×7 k-mesh, bands at 4 k-points) to 7 s (6×6×6 k-mesh, bands at 45 k-points) on 4 vCPUs, summing to 17 s.", "Our DFT code, HSE06 single point with band energies (2 atoms, 7×7×7 k-mesh, bands at 2 k-points): 11 s on 16 vCPUs (AMD EPYC).", "Our DFT code, r²SCAN DFPT Γ-point phonons, permittivity and Born charges with their ground state (2 atoms, 432 k-points, 2,000-point k-mesh for the density and further k-points of its own for the field's response): 14 s on 4 vCPUs (AMD EPYC).", "pydefect, finite-size charge corrections, 19 runs: 2 to 4 s each on 4 vCPUs, summing to 44 s.", "Its runs, timed or not, include those on the perfect crystal, and the semilocal search for the defect's structures."]}}